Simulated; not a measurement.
{"formula": "Ca2Cu(PO4)2", "space_group": "P-1", "property": "relaxed structure and formation energy", "method": {"name": "r²SCAN", "program": "dft", "known_error": "On oxides and halides in our tests, it missed measured formation enthalpies by 0.07 eV per atom and volumes by 1% on average. Its competing phases and elements may have used any of our builds. Put on one zero, their energies agreed within 0.13 meV per atom in nine of ten, but about one magnetic run in fifty ended in another state."}, "notes": ["The hull is built from a list of measured and predicted phases of these elements, in the same method. Most of those were relaxed by a learned potential and then loosely by DFT, which in a few left the potential's cell as it was.", "In our tests the cohesive energies of 22 transition metals missed by 0.4 eV per atom on average, and a compound carries its elements' errors in proportion.", "A label such as O1 counts that element's sites, in the structure's order.", "The formation energy is relative to fcc Ca, fcc Cu, black P (measured enthalpies usually start from red P or else from white P, which lies higher) and O₂ molecules.", "Our list of phases has no other structure of this formula, so none was compared.", "r²SCAN can choose the wrong magnetic order, or give one to a crystal that really has none."], "caution": "Some of these results are doubtful; see the notes after them.", "values": {"formation_energy_eV_per_atom": -2.664, "energy_above_hull_meV_per_atom": 0, "cohesive_energy_eV_per_atom": 5.55, "band_gap_eV": 1.92, "gap_is_direct": false, "least_direct_gap_eV": 2.36, "density_g_per_cm3": 3.29, "volume_Å3_per_atom": 12.96, "magnetic_order": "ferromagnetic", "kind_of_order_is_decided_in_this_method": false, "net_moment_μB_per_formula_unit": 1.0, "dimensions_of_bonding": 3, "is_polar": false, "nearest_neighbours_Å": {"P–O": 1.53, "Cu–O": 1.94, "Ca–O": 2.34}, "neighbours": {"Ca": "7 O at 2.34 to 2.79 Å", "Cu": "4 O at 1.94 Å [CuO₄ square, angles 86 to 94°]", "P": "4 O (1 at 1.53, 1 at 1.54 and 2 at 1.55 Å)", "O1": "1 P at 1.54 Å and 3 Ca (1 at 2.41, 1 at 2.59 and 1 at 2.79 Å)", "O2 and O3": "1 P at 1.55 Å, 1 Cu at 1.94 Å (P–O–Cu 112 to 126°) and 1 Ca at 2.37 Å", "O4": "1 P at 1.53 Å and 2 Ca at 2.34 and 2.37 Å"}, "shortest_distances_of_other_pairs_Å": {"Ca–P": 3.09, "Ca–Cu": 3.67, "Ca–Ca": 3.81}, "lowest_mixture_of_other_formulas": [{"formula": "Ca3Cu3(PO4)4", "space_group": "P2_1/c", "share_of_atoms": 0.667, "formation_energy_eV_per_atom": -2.422, "structure_is_from": "the Materials Project"}, {"formula": "Ca3(PO4)2", "space_group": "R3", "share_of_atoms": 0.333, "formation_energy_eV_per_atom": -3.138, "structure_is_from": "the Materials Project"}], "energy_above_that_mixture_meV_per_atom": -3}, "structure": {"cell": {"a": 4.738, "b": 5.74, "c": 6.654, "alpha": 78.03, "beta": 87.63, "gamma": 72.13}, "sites": [["Ca", "2i", 0.3044, 0.313, 0.3262], ["Cu", "1a", 0, 0, 0], ["P", "2i", 0.3771, 0.2833, 0.7952], ["O", "2i", 0.2288, 0.5449, 0.663], ["O", "2i", 0.2211, 0.2331, 1.0013], ["O", "2i", 0.3044, 0.7195, 0.1559], ["O", "2i", 0.3737, 0.0881, 0.6704]], "relaxed_in": "r²SCAN", "before_relaxation": {"source": "a calculated one from the Open Quantum Materials Database", "space_group": "P-1", "cell": {"a": 4.744, "b": 5.648, "c": 6.794, "alpha": 74.4, "beta": 85.84, "gamma": 70.77}, "sites": [["Ca", "2i", 0.3005, 0.2827, 0.3096], ["Cu", "1a", 0, 0, 0], ["P", "2i", 0.3757, 0.3141, 0.7877], ["O", "2i", 0.2225, 0.6001, 0.6743], ["O", "2i", 0.2237, 0.2322, 0.9943], ["O", "2i", 0.302, 0.7017, 0.1611], ["O", "2i", 0.3746, 0.1309, 0.6564]]}}, "notes_on_the_results": {"notes": ["DFT reaches this structure both by itself and after a learned potential has taken the relaxation's first steps. No distortion of lower symmetry was looked for, except any that an order of spins or orbitals brings, so the crystal may be unstable against one.", "The lowest orders that were compared lie within 1 meV per magnetic atom of each other, so in this method the crystal would order only below about 10 K, if at all, unless other pairs of spins couple more strongly.", "Through its 7 O, Ca shares edges with 3 Ca and 2 P, and corners with 2 Ca, 2 Cu and 3 P. Through its 4 O, Cu shares corners with 4 Ca and 4 P. Through its 4 O, P shares edges with 2 Ca, and corners with 3 Ca and 2 Cu.", "The magnetic order is undecided, since the lowest states are too close to rank with confidence.", "The band gap runs from the top of the valence bands at the zone-boundary point k = (0, 0, 0.5) in the majority spin to the bottom of the conduction bands at a point near k = (0.44, 0.4, −0.28) in the other. The least direct gap within one spin lies at the zone-boundary point k = (0.5, 0.5, 0). Here k is in the reciprocal axes of the conventional cell.", "Without a U, the gap in r²SCAN of a compound with moments on an open d shell can be several times too narrow."]}, "run_times": {"relaxation_and_ground_state": ["The learned potential PET-MAD, first guess at the structure, which DFT may not use (13 atoms): 15 s on 4 vCPUs (AMD EPYC).", "r²SCAN single point, 8 runs (13 atoms): from 10 s (60 k-points, light settings) to 17 s (60 k-points, spin-polarised) on 4 vCPUs (AMD EPYC), summing to 1.9 min.", "r²SCAN single point, 10 runs (spin-polarised): from 7 s (26 atoms, 30 k-points, light settings) to 27 s (26 atoms, 144 k-points) on 16 vCPUs (AMD EPYC), summing to 2.1 min.", "r²SCAN relaxation, 2 runs (13 atoms, spin-polarised): 13 s (60 k-points, 6 steps) and 14 s (48 k-points, 7 steps) on 16 vCPUs (AMD EPYC).", "r²SCAN single point with band energies, 3 runs (13 atoms, 288 k-points, spin-polarised): from 18 s (bands at 15 k-points) to 35 s (bands at 217 k-points) on 16 vCPUs (AMD EPYC), summing to 79 s.", "Together these used 71 vCPU-minutes."]}}